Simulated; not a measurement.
{"series": "Reduction of M(VI) with 2 × fluoride, at a net charge of −1, to M(V), with no proton", "what_changes": "the element M", "about": "These values are gathered from the members' own records, and the series may have further members that aren't given here. A pair of members is compared in the methods that have both. The methods disagree on it if two put it in opposite orders, each by more than any stated margin, and it's otherwise too close to tell if one is within that margin. Signs are counted likewise. A percentage is null where the mean size is within the margin. Agreement between methods doesn't show that they're right.", "quantities": [{"quantity": "standard potential against the hydrogen electrode, in V, with 12 outer waters", "methods_and_checks": ["Single points in def2-TZVPD and SMD water, with any CCSD(T) in a local approximation (DLPNO) and near its basis limit, on B3LYP-D4's structures and vibrations of the lowest forms that a learned potential proposed, at 25 °C. Any CCSD(T) has ωB97M-V's outer waters. All methods share their arrangements, which scatter by about 6 kJ/mol a solute, so small differences between members may be chance. Against 76 potentials that were measured, or follow from measured constants, ωB97M-V's values with 12 outer waters were 0.20 V off on average (34% of their mean size), with a mean error of +0.12. The other methods' average misses were: PBE0-D3(BJ) 0.19, r²SCAN-D4 0.31, CCSD(T) 0.08 (on 12). Between like-charged cases that differ only in the ion or the ligand, the 104 changes were off by 35% of their measured mean size, and 96% of the 83 of 0.2 V or more had the right sign. Within one oxidation state, the 46 changes were off by 14% of their measured mean size, and 100% of the 35 of 0.2 V or more had the right sign. The check of ωB97M-V, whose marks were 0.3 V, 50% and 85%, was passed."], "members": [{"member": "Mo", "note": "[MoO₂F₂(OH)(H₂O)]⁻ + e⁻ ⇌ [MoOF₂(OH)₃]²⁻.", "ωB97M-V": 0.03, "PBE0-D3(BJ)": -0.04, "r²SCAN-D4": -0.35}, {"member": "W", "note": "[WO₂F₂(OH)(H₂O)]⁻ + e⁻ ⇌ [WOF₂(OH)₃]²⁻.", "ωB97M-V": -0.7, "PBE0-D3(BJ)": -0.79, "r²SCAN-D4": -1.04}], "agreement": {"margin": 0.05, "all methods": {"on_each_member's_sign": {"agree": 1, "disagree": 0, "too_close_to_tell": 1}, "on_each_pair's_order": {"agree": 1, "disagree": 0}}, "PBE0-D3(BJ) against ωB97M-V": {"on_each_member's_sign": {"agree": 1, "disagree": 0, "too_close_to_tell": 1}, "on_each_pair's_order": {"agree": 1, "disagree": 0}, "mean_difference": -0.08, "mean_absolute_difference_as_percent_of_the_mean_size": 21.9, "mean_absolute_difference_in_changes_between_members_as_percent_of_their_mean_size": 2.7}, "r²SCAN-D4 against ωB97M-V": {"on_each_member's_sign": {"agree": 1, "disagree": 0, "too_close_to_tell": 1}, "on_each_pair's_order": {"agree": 1, "disagree": 0}, "mean_difference": -0.36, "mean_absolute_difference_as_percent_of_the_mean_size": 98.6, "mean_absolute_difference_in_changes_between_members_as_percent_of_their_mean_size": 5.5}}}, {"quantity": "standard potential against the hydrogen electrode, in V, with no outer waters", "methods_and_checks": ["Single points in def2-TZVPD and SMD water, with any CCSD(T) in a local approximation (DLPNO) and near its basis limit, on B3LYP-D4's structures and vibrations of the lowest forms that a learned potential proposed, at 25 °C. Each species' form was chosen by ωB97M-V, allowing for outer waters, and so needn't be its lowest without them, or in another method. Against 76 potentials that were measured, or follow from measured constants, ωB97M-V's values with no outer waters were 0.47 V off on average (83% of their mean size), with a mean error of +0.43. The other methods' average misses were: PBE0-D3(BJ) 0.36, r²SCAN-D4 0.27, LC-ωPBE-D3(BJ) 0.44, CCSD(T) 0.29 (on 12). Between like-charged cases that differ only in the ion or the ligand, the 104 changes were off by 29% of their measured mean size, and 99% of the 83 of 0.2 V or more had the right sign. Within one oxidation state, the 46 changes were off by 18% of their measured mean size, and 100% of the 35 of 0.2 V or more had the right sign. The check of ωB97M-V, whose marks were 0.3 V, 50% and 85%, was missed."], "members": [{"member": "Mo", "note": "[MoO₂F₂(OH)]⁻ + H₂O + e⁻ ⇌ [MoOF₂(OH)₃]²⁻.", "ωB97M-V": -0.47, "PBE0-D3(BJ)": -0.85, "r²SCAN-D4": -1.06, "LC-ωPBE-D3(BJ)": -0.6}, {"member": "W", "note": "[WO₂F₂(OH)(H₂O)]⁻ + e⁻ ⇌ [WOF₂(OH)₃]²⁻.", "ωB97M-V": -1.01, "PBE0-D3(BJ)": -1.29, "r²SCAN-D4": -1.52, "LC-ωPBE-D3(BJ)": -1.08}], "agreement": {"margin": 0.05, "all methods": {"on_each_member's_sign": {"agree": 2, "disagree": 0}, "on_each_pair's_order": {"agree": 1, "disagree": 0}}, "PBE0-D3(BJ) against ωB97M-V": {"on_each_member's_sign": {"agree": 2, "disagree": 0}, "on_each_pair's_order": {"agree": 1, "disagree": 0}, "mean_difference": -0.33, "mean_absolute_difference_as_percent_of_the_mean_size": 44.6, "mean_absolute_difference_in_changes_between_members_as_percent_of_their_mean_size": 18.5}, "r²SCAN-D4 against ωB97M-V": {"on_each_member's_sign": {"agree": 2, "disagree": 0}, "on_each_pair's_order": {"agree": 1, "disagree": 0}, "mean_difference": -0.55, "mean_absolute_difference_as_percent_of_the_mean_size": 74.3, "mean_absolute_difference_in_changes_between_members_as_percent_of_their_mean_size": 14.8}, "LC-ωPBE-D3(BJ) against ωB97M-V": {"on_each_member's_sign": {"agree": 2, "disagree": 0}, "on_each_pair's_order": {"agree": 1, "disagree": 0}, "mean_difference": -0.1, "mean_absolute_difference_as_percent_of_the_mean_size": 13.5, "mean_absolute_difference_in_changes_between_members_as_percent_of_their_mean_size": 11.1}}}]}